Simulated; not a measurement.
{"formula": "Ba3Au2In9", "space_group": "Immm", "property": "relaxed structure and formation energy", "method": {"name": "r²SCAN", "program": "dft", "known_error": "On alloys and other crystals with few anions or none in our tests, it missed measured formation enthalpies by 0.05 eV per atom and volumes by 1.5% on average. Its competing phases and elements may have used any of our builds. Put on one zero, their energies agreed within 0.13 meV per atom in nine of ten, but about one magnetic run in fifty ended in another state."}, "notes": ["A learned potential took the relaxation's first steps, and DFT finished it. No distortion of lower symmetry was looked for, except any that an order of spins or orbitals brings, so the crystal may be unstable against one.", "The values with spin–orbit coupling rest on a further run, with no atom moved. All the others leave it out.", "The hull is built from a list of measured and predicted phases of these elements, in the same method. Most of those were relaxed by a learned potential and then loosely by DFT, which in a few left the potential's cell as it was.", "In our tests the cohesive energies of 22 transition metals missed by 0.4 eV per atom on average, and a compound carries its elements' errors in proportion.", "The states at the Fermi level are averaged over about 0.1 eV.", "A label such as Ba1 counts that element's sites, in the structure's order.", "The formation energy is relative to bcc Ba, fcc Au and tetragonal In.", "Our list of phases has no other structure of this formula, so none was compared."], "values": {"formation_energy_eV_per_atom": -0.517, "energy_above_hull_meV_per_atom": 84, "cohesive_energy_eV_per_atom": 2.99, "band_gap_eV": 0.0, "states_at_fermi_level_per_eV_per_atom": 0.4, "unenhanced_sommerfeld_coefficient_mJ_per_K2_per_mol_of_atoms": 0.94, "density_g_per_cm3": 7.74, "volume_Å3_per_atom": 28.2, "magnetic_order": "none", "formation_energy_with_spin_orbit_eV_per_atom": -0.52, "band_gap_with_spin_orbit_eV": 0.0, "states_at_fermi_level_with_spin_orbit_per_eV_per_atom": 0.4, "dimensions_of_bonding": 3, "is_polar": false, "nearest_neighbours_Å": {"Au–In": 2.84, "In–In": 2.99, "Ba–In": 3.57}, "neighbours": {"Ba1": "12 In (4 at 3.65 and 8 at 3.70 Å) and 4 Au at 4.00 Å", "Ba2": "14 In at 3.57 to 4.10 Å and 2 Au at 3.61 Å", "Au": "8 In (2 at 2.84, 4 at 3.12 and 2 at 3.47 Å) and 4 Ba (2 at 3.61 and 2 at 4.00 Å)", "In1": "4 In at 3.11 Å, 4 Au at 3.47 Å and 4 Ba at 3.64 Å [cuboctahedron]", "In2": "4 In (2 at 2.99, 1 at 3.09 and 1 at 3.11 Å), 2 Au at 3.12 Å and 4 Ba (2 at 3.57, 1 at 3.65 and 1 at 4.05 Å) [1 more In at 3.80 Å]", "In3": "1 Au at 2.84 Å, 4 In (3 at 2.99 and 1 at 3.09 Å) and 5 Ba (2 at 3.62, 2 at 3.70 and 1 at 4.10 Å)"}, "lowest_mixture_of_other_formulas": [{"formula": "BaAuIn3", "space_group": "I4mm", "share_of_atoms": 0.714, "formation_energy_eV_per_atom": -0.616, "structure_is_by_analogy": true}, {"formula": "BaIn4", "space_group": "I4/mmm", "share_of_atoms": 0.179, "formation_energy_eV_per_atom": -0.513, "structure_is_from": "the Materials Project"}, {"formula": "BaIn2", "space_group": "Imma", "share_of_atoms": 0.107, "formation_energy_eV_per_atom": -0.655, "structure_is_from": "the Materials Project"}], "energy_above_that_mixture_meV_per_atom": 84}, "structure": {"cell": {"a": 4.947, "b": 11.158, "c": 14.301}, "sites": [["Ba", "2a", 0, 0, 0], ["Ba", "4i", 0, 0, 0.3137], ["Au", "4h", 0, 0.218, 0.5], ["In", "2d", 0.5, 0, 0.5], ["In", "8l", 0, 0.2797, 0.133], ["In", "8l", 0, 0.366, 0.3383]], "relaxed_in": "r²SCAN", "before_relaxation": {"source": "a calculated one from the Alexandria database", "space_group": "Immm", "cell": {"a": 5.008, "b": 11.276, "c": 14.33}, "sites": [["Ba", "2a", 0, 0, 0], ["Ba", "4i", 0, 0, 0.3121], ["Au", "4h", 0, 0.2101, 0.5], ["In", "2d", 0.5, 0, 0.5], ["In", "8l", 0, 0.2796, 0.1331], ["In", "8l", 0, 0.3654, 0.3393]]}}, "notes_on_the_results": {"notes": ["No moments survive from a start with parallel spins."]}, "run_times": {"relaxation_and_ground_state": ["The learned potential PET-MAD, first guess at the structure, which DFT may not use (14 atoms): 24 s on 4 vCPUs (Intel Xeon).", "r²SCAN single point, 2 runs (14 atoms): 17 s (96 k-points, light settings) and 46 s (24 k-points, spin-polarised) on 4 vCPUs (Intel Xeon).", "r²SCAN single point, 2 runs (14 atoms): 14 s (96 k-points, spin-polarised, light settings) and 24 s (288 k-points) on 16 vCPUs (Intel Xeon).", "r²SCAN relaxation (14 atoms, 96 k-points, 5 steps): 27 s on 16 vCPUs (Intel Xeon).", "r²SCAN single point with band energies (14 atoms, 135 k-points, bands at 114 k-points): 32 s on 16 vCPUs (Intel Xeon).", "r²SCAN single point with density of states (14 atoms, 60 k-points, 480-point k-mesh for the density of states): 24 s on 16 vCPUs (Intel Xeon).", "r²SCAN+SOC single point with density of states (14 atoms, 60 k-points, 480-point k-mesh for the density of states): 88 s on 16 vCPUs (Intel Xeon).", "Together these used 62 vCPU-minutes."]}}